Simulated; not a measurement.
{"formula": "SrCdF4", "space_group": "I4_1/a", "property": "orbital make-up of the electronic states", "method": {"name": "r²SCAN, with Löwdin's projections of the states", "program": "our DFT code", "known_error": "In our tests on 61 crystals, our DFT code and VASP agreed within 0.05 eV on a centre and 1 point on a share nine times in ten, but another choice of orbitals often changes a share by 10 to 60% of itself, and typically moves a centre by 0.1 eV, or by 0.3 for an early metal's d and 0.7 for a metal's p."}, "notes": ["Our DFT code projects the states on free atoms' orbitals, made orthogonal by Löwdin's method, and our own script averages over energy, so counts and shares are approximate.", "A shell's centre is the mean energy of the middle 80% of its filled states, over all its element's atoms, and its marks are the means around their 10% and 90% points. Its count includes its share of the bonds, so a formally empty shell has one too.", "What a shell has below the lowest energy that is counted, as in the 2s bands of N, O and F, is left out, so its count can be short.", "In our tests against measurement (in arXiv:1505.05245 and arXiv:2007.11150), r²SCAN put the d states of Zn and Cd 1.6 to 3.2 eV too high.", "Energies are from the valence-band top, and states are counted down to −12 eV, or −17 for Cd 4d. A shell may have gaps between its marks, so its centre is a mean and needn't be a level. Weight in a distant band can pull a mark far out, and the centre too.", "The shares of the highest filled and the lowest empty state are means over any states that are degenerate with them. Those within 0.3 eV can differ, since a flatter band nearby can outweigh that state.", "The empty d shell of Sr is projected on for the shares, and not for the counts.", "The d shell of Sr is wide enough to take in part of the neighbours' states, so its weight in the filled states can be too high.", "The remaining notes are on the crystal's structure and ground state.", "The gap of a halide in r²SCAN is typically 25 to 35% too narrow, by our tests."], "caution": "Some of these results are doubtful; see the notes after them.", "values": {"filled_shells": {"Cd 4d": {"electrons_per_atom": 10.0, "centre_eV": -4.6, "lower_mark_eV": -4.9, "upper_mark_eV": -2.7}, "F 2p": {"electrons_per_atom": 5.8, "centre_eV": -1.22, "lower_mark_eV": -2.8, "upper_mark_eV": -0.3}}, "shares_within_0.3_eV_of_the_valence_band_top_percent": {"F 2p": 91, "Cd 4d": 8, "the rest": 1}, "shares_within_0.3_eV_of_the_conduction_band_bottom_percent": {"F 2p": 6, "the rest": 93}, "shares_of_the_highest_filled_state_percent": {"F 2p": 90, "Cd 4d": 9}, "shares_of_the_lowest_empty_state_percent": {"F 2p": 4, "the rest": 96}}, "structure": {"origin_choice": 2, "cell": {"a": 5.603, "c": 11.125}, "sites": [["Sr", "4a", 0, 0.25, 0.125], ["Cd", "4b", 0, 0.25, 0.625], ["F", "16f", 0.2456, 0.0156, 0.7476]], "relaxed_in": "r²SCAN", "starting_structure": "a calculated one, made by putting other elements into a structure from the Materials Project or the Crystallography Open Database and relaxing it with the learned potential PET-OMat"}, "ground_state": {"method": "r²SCAN", "program": "our DFT code", "energy_above_hull_meV_per_atom": 22, "magnetic_order": "none"}, "notes_on_the_results": {"notes": ["The rest of the states lies in shells that aren't named, such as most elements' outer s, or in no orbital, as between the atoms. At the conduction-band bottom it is so large that the named shells are a poor description. Most metals' empty p shells aren't projected on, so their neighbours' counts and shares take in part of that weight.", "The remaining notes are on the crystal's structure and ground state.", "The crystal's structure is within 0.1 Å of space group I4_1/amd."]}, "run_times": {"this_property": ["Our DFT code, r²SCAN single point with density of states, 2 runs (12 atoms, 5×5×5 k-mesh, 11×11×11 k-mesh for the density of states): 9 to 13 s each on 16 vCPUs.", "Of these, the runs added for the analysis of the shells (methods run: r²SCAN) used 2.4 vCPU-minutes.", "Of these, the runs added for the analysis of the band edges (methods run: r²SCAN) used 3.5 vCPU-minutes.", "A calculation may also rest on runs that weren't added for it."]}}